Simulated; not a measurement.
{"formula": "Mg4ZnSe5", "space_group": "R3m", "property": "point defect", "of": {"defect": "Al on Mg's site", "site": ["Mg", "3a", 0, 0, 0.4011]}, "method": {"name": "DD-RSH-CAM supercell at one k-point, with the atoms held where r²SCAN+rVV10 left them after a search in PBEsol, and corrected for its size", "program": "VASP 6.6.1, with our DFT code for the band gap and the permittivities, and pydefect 0.10.1 for the correction", "known_error": "Seventeen donors' levels were 0.19 eV from measured ones on average, but the six deeper than 0.1 eV were 0.4 off and the worst 1.7."}, "notes": ["Charges from +1 to −1 were calculated, in a supercell of 70 atoms whose images lie 11.0 Å apart. There, at one mean-value k-point, away from Γ, VASP relaxed 14 defect structures with PBEsol, and then, with r²SCAN+rVV10, the best at each charge that the defect held. A relaxation stops, often at its first step in the second functional, once it is predicted to gain under 4 meV more in the first or 8 meV in the second, and that gain is counted. One that runs out of steps may have up to 50 meV left. The size correction (after Kumagai and Oba) uses a static permittivity of 7.0 to 7.3 by axis. Of three sites it is on the one that is lowest at a charge of +1, by 0.03 and 0.06 eV in PBEsol. Its other charges were started only there, and on another site its levels may differ. Of the four sites that Mg has, only three were calculated.", "Only the nearest neighbours are listed, so longer bonds may be left out.", "A shallow level's depth isn't the hybrid's own, since the model takes its mass and permittivity from the study in r²SCAN.", "The remaining notes are on the crystal's structure and ground state.", "The gap in r²SCAN+rVV10 is typically 20 to 30% too narrow, by our tests."], "values": {"host_band_gap_eV": 4.01, "stable_charges": [1, 0], "transition_levels": [{"charges": "+1/0", "above_valence_band_eV": 3.95, "below_conduction_band_eV": 0.05, "kind": "shallow donor"}]}, "structure": {"cell": {"a": 4.146, "c": 50.966}, "sites": [["Mg", "3a", 0, 0, 0], ["Mg", "3a", 0, 0, 0.1979], ["Mg", "3a", 0, 0, 0.4011], ["Mg", "3a", 0, 0, 0.5989], ["Zn", "3a", 0, 0, 0.7994], ["Se", "3a", 0, 0, 0.1475], ["Se", "3a", 0, 0, 0.3508], ["Se", "3a", 0, 0, 0.5486], ["Se", "3a", 0, 0, 0.7514], ["Se", "3a", 0, 0, 0.9497]], "relaxed_in": "r²SCAN+rVV10", "starting_structure": "a calculated one from the Alexandria database"}, "ground_state": {"method": "r²SCAN+rVV10", "program": "our DFT code", "energy_above_hull_meV_per_atom": 30, "magnetic_order": "none"}, "notes_on_the_results": {"notes": ["VASP then ran DD-RSH-CAM on three of the defect's structures and on the perfect cell, with the atoms held. Those are the states that were stable in r²SCAN or might become so, and the hybrid hasn't tested any other charge. The valence-band top is the perfect cell's highest level, moved by r²SCAN's step from its k-point to the true top, and the gap of 4.0 eV is DD-RSH-CAM's by our DFT code. DD-RSH-CAM's share of exact exchange falls from 100% at short range to 22% at long range, which is the inverse of the crystal's electronic permittivity, and is half way between at 0.4 Å.", "As the Fermi level rises through the gap, the defect's charge goes from +1 to 0. (+1/0) is shallow: no deeper state of its electron was found, and a hydrogen-like model with a calculated band mass of 0.21 free-electron masses binds it by roughly 0.054 eV. No negative state was found to be stable in the gap (though the crossing (+1/−1) lies only 0.05 eV inside the conduction band).", "Counting from the valence-band top, the study from r²SCAN+rVV10's energies, in HSE06's gap of 3.0 eV, has (+1/0) shallow, about 0.054 eV from the conduction-band bottom by a hydrogen-like model.", "At a charge of +1, it has 4 Se at 2.41 Å, where Mg had 4 Se at 2.55 Å."]}, "run_times": {"this_property": ["Our DFT code, r²SCAN DFPT permittivity and Born charges with their ground state (10 atoms, 100 k-points, further k-points of its own for the field's response): 2.4 min on 4 vCPUs (Intel Xeon Platinum 8488C).", "Our DFT code, RPA@r²SCAN dielectric matrix at one q-point with its ground state (10 atoms, 4 k-points, 1,055 empty bands, 150 eV screening cutoff): 13 s on 16 vCPUs (AMD EPYC).", "Our DFT code, DD-RSH-CAM single point (10 atoms, 49 k-points): 35 s on 16 vCPUs (AMD EPYC).", "Our DFT code, r²SCAN single point, 2 runs (10 atoms): 6 s (49 k-points) and 10 s (196 k-points) on 4 vCPUs (AMD EPYC 9R45).", "Our DFT code, r²SCAN single point with band energies, 3 runs (10 atoms): from 6 s (49 k-points, bands at 3 k-points) to 13 s (49 k-points, bands at 28 k-points) on 4 vCPUs, summing to 28 s.", "Our DFT code, HSE06 single point (10 atoms, 49 k-points): 31 s on 16 vCPUs (Intel Xeon).", "Our DFT code, r²SCAN DFPT Γ-point phonons, permittivity and Born charges with their ground state (10 atoms, 100 k-points, further k-points of its own for the field's response): 3.6 min on 4 vCPUs (Intel Xeon).", "pydefect, finite-size charge corrections, 18 runs: 2 to 3 s each on 4 vCPUs (AMD EPYC), summing to 41 s.", "Its runs, timed or not, include those on the perfect crystal, and the semilocal search for the defect's structures."]}}